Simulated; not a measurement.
{"formula": "Np(PO4)F", "space_group": "Pnma", "property": "orbital make-up of the electronic states", "method": {"name": "r²SCAN+U (U = 1 eV on Np), with Löwdin's projections of the states", "program": "dft", "known_error": "We haven't tested it with a U on an f shell, and without a U another choice of orbitals often changes a share by 10 to 60% of itself, and typically moves a centre by 0.1 eV, or by 0.3 for an early metal's d and 0.7 for a metal's p."}, "notes": ["The DFT code projects the states on free atoms' orbitals, made orthogonal by Löwdin's method, and our own script averages over energy, so counts and shares are approximate.", "A shell's centre is the mean energy of the middle 80% of its filled states, over all its element's atoms, and its marks are the means around their 10% and 90% points. Its count includes its share of the bonds, so a formally empty shell has one too.", "What a shell has below the lowest energy that is counted, as in the 2s bands of N, O and F, is left out, so its count can be short.", "Energies are from the valence-band top, and states are counted down to −12 eV. A shell may have gaps between its marks, so its centre is a mean and needn't be a level. Weight in a distant band can pull a mark far out, and the centre too.", "The U lowers the filled states of the shell that it acts on and raises the empty ones, so these figures depend on its size.", "In reality the 5f states of Np are much changed by spin–orbit coupling and by correlation, which are left out, so their figures are only a rough guide.", "The shares of the highest filled and the lowest empty state are means over any states that are degenerate with them. Those within 0.3 eV can differ, since a flatter band nearby can outweigh that state.", "The rest of the states lies in shells that aren't named, such as most elements' outer s, or in no orbital, as between the atoms. Most metals' empty p shells aren't projected on, so their neighbours' counts and shares take in part of that weight.", "The d shell of Np is wide enough to take in part of the neighbours' states, so its weight in the filled states can be too high.", "The remaining notes are on the crystal's structure and ground state.", "The ground state's moments on neptunium are the spins alone, without the orbital moments that spin–orbit coupling brings. The real moments on neptunium, and their order, may be quite different, or they may vanish.", "r²SCAN+U can choose the wrong magnetic order, or give one to a crystal that really has none."], "caution": "The crystal's structure or ground state is in some doubt; see the notes after the results.", "structure": {"cell": {"a": 8.679, "b": 6.959, "c": 6.328}, "sites": [["Np", "4c", 0.0541, 0.25, 0.152], ["P", "4c", 0.3953, 0.25, 0.8164], ["O", "4c", 0.0043, 0.25, 0.4947], ["O", "4c", 0.2283, 0.25, 0.8839], ["O", "8d", 0.0681, 0.5769, 0.1691], ["F", "4c", 0.2858, 0.25, 0.3095]], "relaxed_in": "r²SCAN+U (U = 1 eV on Np)", "starting_structure": "a calculated one from the Materials Project"}, "values": {"filled_shells": {"Np 6d": {"electrons_per_atom": 1.3, "centre_eV": -4.5, "lower_mark_eV": -7.1, "upper_mark_eV": -2.0}, "Np 5f": {"electrons_per_atom": 3.6, "centre_eV": -0.94, "lower_mark_eV": -3.7, "upper_mark_eV": -0.1}, "P 3p": {"electrons_per_atom": 1.0, "centre_eV": -5.53, "lower_mark_eV": -6.4, "upper_mark_eV": -3.0}, "O 2p": {"electrons_per_atom": 4.9, "centre_eV": -3.23, "lower_mark_eV": -6.5, "upper_mark_eV": -1.1}, "F 2p": {"electrons_per_atom": 5.5, "centre_eV": -3.79, "lower_mark_eV": -5.1, "upper_mark_eV": -2.4}}, "shares_within_0.3_eV_of_the_valence_band_top_percent": {"Np 5f": 67, "O 2p": 27, "F 2p": 3, "Np 6d": 1, "the rest": 1}, "shares_within_0.3_eV_of_the_conduction_band_bottom_percent": {"Np 5f": 92, "O 2p": 4, "Np 6d": 1, "F 2p": 1, "the rest": 2}, "shares_of_the_highest_filled_state_percent": {"Np 5f": 67, "O 2p": 26, "F 2p": 4, "Np 6d": 1, "the rest": 1}, "shares_of_the_lowest_empty_state_percent": {"Np 5f": 95, "O 2p": 2, "Np 6d": 1, "F 2p": 1, "the rest": 1}}, "ground_state": {"method": "r²SCAN+U", "program": "dft", "energy_above_hull_meV_per_atom": 0, "magnetic_order": "antiferromagnetic"}, "notes_on_the_results": {"notes": ["The remaining notes are on the crystal's structure and ground state.", "The electrons with a U may settle in several states, and this is the lowest that a search found in this cell."]}, "run_times": {"this_property": ["r²SCAN+U single point with density of states (28 atoms, 48 k-points, 504-point k-mesh for the density of states, spin-polarised): 3.0 min on 16 vCPUs (AMD EPYC)."]}}